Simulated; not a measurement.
{"formula": "Tl2Cu2TiTe4", "space_group": "C222", "property": "electric field gradients and quadrupole couplings", "method": {"name": "r²SCAN+rVV10", "program": "dft", "known_error": "In our tests on 74 crystals, 83 quadrupole couplings of various elements lay typically 10% from the measured ones, and within 25% four times in five, though small ones can be far off."}, "notes": ["The gradients are for atoms at rest. Vzz is the tensor's principal value of largest size. A coupling is the size of eQVzz/h, for the isotope's tabulated quadrupole moment Q (Stone, IAEA, INDC(NDS)-0833, 2021). A site's number counts its element's sites in the structure's order.", "Spin–orbit coupling is left out, which can move the gradients at and beside Tl and Te. In our tests it moved some heavy elements' by next to nothing, and Bi's in Bi₂Se₃ by over half.", "We haven't compared a gradient at Tl with measurement, so the known error doesn't cover it.", "The remaining notes are on the crystal's structure and ground state.", "r²SCAN+rVV10 puts Cu's and Ag's filled d levels too high, so such a compound's gap is typically 0.6 to 1.1 eV too narrow, and can close.", "With spin–orbit coupling a gap in r²SCAN+rVV10 is usually too narrow, so it needn't be nearer the real one than the gap without."], "caution": "Some of these results are doubtful; see the notes after them.", "values": {"sites": {"Tl": {"Vzz_1e21_V_per_m2": 4.18, "asymmetry": 0.42}, "Cu1": {"Vzz_1e21_V_per_m2": 1.3, "asymmetry": 0.95, "Vzz_axis": "along b", "isotope": "63Cu", "quadrupole_coupling_size_MHz": 6.93, "highest_NQR_line_MHz": 3.95}, "Cu2": {"Vzz_1e21_V_per_m2": -1.21, "asymmetry": 0.98, "isotope": "63Cu", "quadrupole_coupling_size_MHz": 6.43, "highest_NQR_line_MHz": 3.69}, "Ti": {"Vzz_1e21_V_per_m2": 0.66, "asymmetry": 0.13, "isotope": "49Ti", "quadrupole_coupling_size_MHz": 3.93, "highest_NQR_line_MHz": 0.841}, "Te": {"Vzz_1e21_V_per_m2": 12.9, "asymmetry": 0.87}}}, "structure": {"cell": {"a": 5.956, "b": 14.275, "c": 5.955}, "sites": [["Tl", "4k", 0.25, 0.25, 0.2319], ["Cu", "2a", 0, 0, 0], ["Cu", "2c", 0.5, 0, 0.5], ["Ti", "2b", 0, 0.5, 0], ["Te", "8l", 0.2476, 0.1064, 0.747]], "relaxed_in": "r²SCAN+rVV10", "starting_structure": "a guess, made by putting other elements into another crystal's structure, and relaxing or resizing it with learned potentials"}, "ground_state": {"method": "r²SCAN+rVV10", "program": "dft", "energy_above_hull_meV_per_atom": 0, "magnetic_order": "none"}, "notes_on_the_results": {"notes": ["By Löwdin's projections, Cu1's d orbitals hold 9.79 electrons, and dxy + dx²−y² − (dxz + dyz)/2 − dz² is −0.01, with z along the axis of Vzz; Cu2's d orbitals hold 9.79 electrons, and dxy + dx²−y² − (dxz + dyz)/2 − dz² is +0.02, with z along the axis of Vzz. These counts move charge from anions to cations, so they compare only between sites with like neighbours, and to about 0.03 electron. A positive imbalance makes Vzz more positive, but uneven p orbitals, which aren't counted, often outweigh it.", "Where the asymmetry is near 1, Vzz's sign and axis say little."]}, "run_times": {"this_property": ["r²SCAN+rVV10 single point with electric field gradients (9 atoms, 160 k-points): 48 s on 4 vCPUs (Intel Xeon).", "r²SCAN+rVV10 single point (9 atoms, 160 k-points): 35 s on 4 vCPUs (AMD EPYC).", "Together these used 5.5 vCPU-minutes."]}}